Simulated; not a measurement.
{"formula": "SiC", "space_group": "P3m1", "property": "piezoelectric response", "method": {"name": "r²SCAN, from the Berry phases and stresses of strained cells, the Born charges and the vibrations at Γ, at 0 K", "program": "dft", "known_error": "In our tests of r²SCAN on three crystals like wurtzite, d₃₃ was 2 to 20% from the measured one, and a soft crystal's coefficients, or those whose electrons' and atoms' parts largely cancel, can be much further off."}, "notes": ["The coefficients are the independent ones of one domain, in Voigt's notation, with x along a and y in the plane of a and b. e is for a held strain, and d for a free crystal. Both change sign in the inverted crystal.", "The remaining notes are on the crystal's structure and ground state.", "The gap in r²SCAN is typically 20 to 30% too narrow, by our tests."], "caution": "Some of these results are doubtful; see the notes after them.", "structure": {"cell": {"a": 3.078, "c": 47.85}, "sites": [["Si", "1a", 0, 0, 0], ["Si", "1a", 0, 0, 0.1053], ["Si", "1a", 0, 0, 0.2106], ["Si", "1a", 0, 0, 0.3159], ["Si", "1a", 0, 0, 0.5264], ["Si", "1a", 0, 0, 0.6842], ["Si", "1a", 0, 0, 0.8947], ["Si", "1b", "1/3", "2/3", 0.0527], ["Si", "1b", "1/3", "2/3", 0.2632], ["Si", "1b", "1/3", "2/3", 0.4211], ["Si", "1b", "1/3", "2/3", 0.6316], ["Si", "1b", "1/3", "2/3", 0.7368], ["Si", "1b", "1/3", "2/3", 0.8421], ["Si", "1c", "2/3", "1/3", 0.1579], ["Si", "1c", "2/3", "1/3", 0.3684], ["Si", "1c", "2/3", "1/3", 0.4737], ["Si", "1c", "2/3", "1/3", 0.579], ["Si", "1c", "2/3", "1/3", 0.7895], ["Si", "1c", "2/3", "1/3", 0.9474], ["C", "1a", 0, 0, 0.0395], ["C", "1a", 0, 0, 0.1447], ["C", "1a", 0, 0, 0.25], ["C", "1a", 0, 0, 0.3553], ["C", "1a", 0, 0, 0.5659], ["C", "1a", 0, 0, 0.7238], ["C", "1a", 0, 0, 0.9342], ["C", "1b", "1/3", "2/3", 0.0922], ["C", "1b", "1/3", "2/3", 0.3028], ["C", "1b", "1/3", "2/3", 0.4607], ["C", "1b", "1/3", "2/3", 0.671], ["C", "1b", "1/3", "2/3", 0.7763], ["C", "1b", "1/3", "2/3", 0.8816], ["C", "1c", "2/3", "1/3", 0.1975], ["C", "1c", "2/3", "1/3", 0.4079], ["C", "1c", "2/3", "1/3", 0.5132], ["C", "1c", "2/3", "1/3", 0.6185], ["C", "1c", "2/3", "1/3", 0.8291], ["C", "1c", "2/3", "1/3", 0.987]], "relaxed_in": "r²SCAN", "starting_structure": "a measured one from the Crystallography Open Database"}, "values": {"largest_longitudinal_e_C_per_m2": 0.08, "largest_longitudinal_d_pC_per_N": 0.2, "largest_shear_d_pC_per_N": 0.2, "size_of_hydrostatic_d_pC_per_N": 0.1, "largest_longitudinal_g_mV_m_per_N": 1.7, "largest_thickness_coupling_k2_percent": 0.0, "largest_shear_thickness_coupling_k2_percent": 0.0, "largest_clamped_film_e31f_C_per_m2": 0.03, "largest_harvesting_figure_GPa": 0.01, "e_C_per_m2": {"e15": 0.02, "e22": -0.01, "e31": -0.02, "e33": 0.08}, "d_pC_per_N": {"d15": 0.1, "d22": 0.0, "d31": 0.0, "d33": 0.2}, "elastic_constants_GPa": {"C11": 526, "C12": 110, "C13": 51.5, "C33": 576, "C44": 173, "C14": 8.6}}, "ground_state": {"method": "r²SCAN", "program": "dft", "energy_above_hull_meV_per_atom": 0, "magnetic_order": "none"}, "notes_on_the_results": {"notes": ["The longitudinal e is largest in size along c, at +0.08 C/m². Of that, −0.92 comes from the electrons with the atoms held, and +1.00 from the atoms' shifts, which follow the vibration at 788 cm⁻¹ (70% C and 30% Si, by kinetic energy).", "A plate's most nearly longitudinal thickness vibration has a coupling k² of under 0.1%, however the plate is cut. A shear thickness vibration's k² is under 0.1% in any cut.", "In a film that its substrate holds in the plane, the transverse coefficient e₃₁,f, which is the charge on its faces for a stretch in the plane, is up to 0.03 C/m² in size, with the film's normal along (x, y, z) = (0.00, −0.13, 0.99). The harvesting figure e₃₁,f²/ε is under 0.1 GPa.", "In size, the largest longitudinal d is 0.2 pC/N, along c. The largest voltage coefficient g of a plate with electrodes on its faces, which is d over the free crystal's permittivity, both along its normal, is 1.7 mV m/N, along c. The largest shear coefficient of any cut is 0.2 pC/N in size, with the field along (x, y, z) = (0.00, 0.73, 0.69), and the shear in a plane that contains the field. The hydrostatic coefficient, which is the polarisation that an equal pressure on all sides gives, is 0.1 pC/N in size. For a field along the polar axis, in whichever sense gives the larger result, the least of the three principal strain coefficients is 0.0 pC/N. That is no further from zero than its error of 0.8 pC/N, so its sign isn't settled.", "No total e here reaches 0.1 C/m², and two programs' values can differ by 0.02 C/m², so e and the figures that follow from it are rough."]}, "run_times": {"this_property": ["r²SCAN DFPT Γ-point phonons, permittivity and Born charges with their ground state (38 atoms, 64 k-points, further k-points of its own for the field's response): 2.7 min on 16 vCPUs (AMD EPYC).", "r²SCAN single point with Berry-phase polarisation, 5 runs (38 atoms, 64 k-points): 18 to 70 s each on 4 vCPUs, summing to 3.1 min.", "Together these used 56 vCPU-minutes."]}}